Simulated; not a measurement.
{"material": "amorphous Fe₆₀P₂₅Ni₁₅", "nominal_atomic_percent": {"Fe": 60.0, "Ni": 15.0, "P": 25.0}, "how_its_cells_were_made": "The learned potential PET-OMat-S 1.0 cooled 4 melts of about 100 atoms (starting temperature 1400 to 1600 K) at 16 to 17 K/ps, with its pressure corrected to DFT's, to 45% of their starting temperature, and then to 300 K in a few ps. VASP, in r²SCAN at one k-point, with collinear spin from a ferromagnetic start, then relaxed each glass's atoms and volume at 0 K. So fast a quench leaves more disorder than a real glass has, and the composition may really crystallise or unmix.", "cell": "Number 4 of 4. One cell's values scatter about the glass's.", "atoms_in_the_cell": {"Fe": 61, "Ni": 15, "P": 26}, "structure": {"method": "A learned potential's quench, relaxed in r²SCAN by VASP.", "cubic_cell_side_angstrom": 10.58, "positions_angstrom": {"Fe": [[2.35, 4.22, 6.6], [3.14, 6.13, 8.21], [0.77, 2.33, 2.91], [6.55, 5.31, 1.05], [8.17, 5.86, 9.48], [0.67, 4.52, 4.87], [5.23, 7.69, 8.98], [10.12, 0.05, 9.15], [2.99, 3.73, 1.42], [5.73, 1.51, 5.48], [8.71, 7.78, 6.15], [1.13, 2.94, 0.27], [4.02, 0.47, 3.9], [9.19, 3.61, 3.58], [4.89, 5.52, 4.68], [5.25, 3.28, 0.51], [0.73, 8.87, 10.53], [6.64, 9.82, 4.56], [4.24, 6.12, 0.29], [0.31, 6.67, 6.16], [8.69, 0.55, 2.99], [3.8, 8.68, 7.33], [5.76, 5.27, 9.14], [2.9, 6.22, 2.52], [7.66, 2.86, 1.53], [5.33, 7.11, 2.57], [7.03, 4.89, 3.5], [8.3, 1.42, 5.22], [10.21, 4.61, 10.01], [5.06, 3.04, 3.48], [5.57, 2.68, 8.63], [6.87, 9.3, 1.81], [6.93, 5.99, 7.0], [0.25, 7.5, 2.07], [1.84, 5.72, 0.17], [2.75, 6.59, 5.63], [4.58, 8.17, 4.84], [9.1, 9.19, 0.92], [9.48, 6.32, 3.79], [2.62, 8.54, 3.39], [9.7, 1.49, 7.24], [6.74, 3.72, 5.79], [5.7, 0.25, 7.94], [2.81, 4.17, 3.86], [4.73, 8.73, 0.65], [8.12, 10.04, 7.39], [3.53, 3.92, 9.39], [8.06, 3.77, 8.02], [6.93, 7.45, 0.19], [3.31, 1.53, 9.94], [1.46, 2.29, 8.57], [7.83, 1.49, 9.37], [2.03, 10.21, 8.6], [0.24, 10.08, 2.37], [6.27, 8.57, 6.68], [2.86, 8.03, 9.58], [2.36, 9.81, 5.7], [0.41, 8.61, 4.53], [8.92, 5.53, 1.5], [6.12, 0.91, 2.58], [7.19, 9.69, 9.67]], "Ni": [[0.57, 6.7, 8.75], [3.52, 1.63, 7.16], [10.48, 3.98, 7.29], [2.78, 10.39, 1.63], [4.75, 4.52, 7.05], [9.34, 8.36, 9.04], [9.77, 1.31, 0.74], [8.77, 5.03, 5.61], [5.5, 0.68, 0.04], [6.99, 7.09, 4.62], [0.73, 4.85, 2.35], [2.08, 2.07, 5.06], [0.04, 9.47, 6.97], [0.12, 0.61, 4.95], [8.75, 8.69, 3.42]], "P": [[7.67, 0.6, 0.86], [4.73, 4.91, 2.36], [9.96, 6.91, 0.05], [4.11, 1.6, 1.73], [9.26, 5.81, 7.55], [7.2, 2.51, 3.74], [2.48, 7.98, 1.16], [10.15, 2.73, 5.41], [9.84, 3.45, 1.45], [4.21, 9.92, 9.33], [7.28, 1.75, 7.16], [4.63, 10.24, 5.98], [4.82, 6.72, 6.72], [1.68, 8.08, 7.45], [9.0, 9.87, 5.24], [7.43, 7.74, 8.4], [1.86, 0.22, 3.69], [1.3, 0.88, 6.89], [1.28, 0.58, 0.16], [7.61, 7.09, 2.46], [1.51, 4.64, 8.7], [1.21, 6.49, 3.94], [7.25, 3.76, 10.1], [4.91, 9.36, 2.86], [9.83, 2.54, 9.17], [4.07, 3.07, 5.52]]}}, "density": {"method": "The volume that VASP's r²SCAN gave after the learned potential's quench.", "known_error": "Against 31 measured amorphous metals it was 3% high on average, and its root-mean-square error in a change was 9%.", "g_per_cm3": 7.14}}